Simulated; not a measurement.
{"formula": "Mg4Cu3", "space_group": "I4/mmm", "property": "relaxed structure and formation energy", "method": {"name": "r²SCAN", "program": "dft", "known_error": "On alloys and other crystals with few anions or none in our tests, it missed measured formation enthalpies by 0.05 eV per atom and volumes by 1.5% on average. Its competing phases and elements may have used any of our builds. Put on one zero, their energies agreed within 0.13 meV per atom in nine of ten, but about one magnetic run in fifty ended in another state."}, "notes": ["A learned potential took the relaxation's first steps, and DFT finished it. No distortion of lower symmetry was looked for, except any that an order of spins or orbitals brings, so the crystal may be unstable against one.", "The hull is built from a list of measured and predicted phases of these elements, in the same method. Most of those were relaxed by a learned potential and then loosely by DFT, which in a few left the potential's cell as it was.", "In our tests the cohesive energies of 22 transition metals missed by 0.4 eV per atom on average, and a compound carries its elements' errors in proportion.", "The states at the Fermi level are averaged over about 0.1 eV.", "A label such as Mg1 counts that element's sites, in the structure's order.", "The formation energy is relative to hcp Mg and fcc Cu.", "Our list of phases has no other structure of this formula, so none was compared."], "values": {"formation_energy_eV_per_atom": -0.036, "energy_above_hull_meV_per_atom": 68, "cohesive_energy_eV_per_atom": 2.68, "band_gap_eV": 0.0, "states_at_fermi_level_per_eV_per_atom": 0.28, "unenhanced_sommerfeld_coefficient_mJ_per_K2_per_mol_of_atoms": 0.66, "density_g_per_cm3": 4.12, "volume_Å3_per_atom": 16.59, "magnetic_order": "none", "dimensions_of_bonding": 3, "is_polar": false, "nearest_neighbours_Å": {"Cu–Cu": 2.5, "Mg–Cu": 2.69}, "neighbours": {"Mg1": "5 Cu (4 at 2.70 and 1 at 2.74 Å) and 8 Mg (4 at 3.11 and 4 at 3.17 Å)", "Mg2": "4 Cu at 2.69 Å and 9 Mg (1 at 3.10, 4 at 3.11 and 4 at 3.17 Å)", "Cu1": "8 Mg at 2.69 Å and 4 Cu at 3.11 Å [distorted cuboctahedron]", "Cu2": "4 Cu at 2.50 Å and 5 Mg (4 at 2.70 and 1 at 2.74 Å)"}, "lowest_mixture_of_other_formulas": [{"formula": "Mg2Cu", "space_group": "Fddd", "share_of_atoms": 0.714, "formation_energy_eV_per_atom": -0.095, "structure_is_from": "the Materials Project"}, {"formula": "MgCu2", "space_group": "Fd-3m", "share_of_atoms": 0.286, "formation_energy_eV_per_atom": -0.126, "structure_is_from": "the Materials Project"}], "energy_above_that_mixture_meV_per_atom": 68}, "structure": {"cell": {"a": 3.112, "c": 23.974}, "sites": [["Mg", "4e", 0, 0, 0.1601], ["Mg", "4e", 0, 0, 0.4354], ["Cu", "2a", 0, 0, 0], ["Cu", "4e", 0, 0, 0.2745]], "relaxed_in": "r²SCAN", "before_relaxation": {"source": "a calculated one from the Alexandria database", "space_group": "I4/mmm", "cell": {"a": 3.15, "c": 23.987}, "sites": [["Mg", "4e", 0, 0, 0.1595], ["Mg", "4e", 0, 0, 0.4348], ["Cu", "2a", 0, 0, 0], ["Cu", "4e", 0, 0, 0.2752]]}}, "notes_on_the_results": {"notes": ["No lower state came from starting with parallel spins."]}, "run_times": {"relaxation_and_ground_state": ["The learned potential PET-MAD, first guess at the structure, which DFT may not use (7 atoms): 10 s on 4 vCPUs (AMD EPYC).", "r²SCAN single point, 5 runs (7 atoms): from 8 s (256 k-points, light settings) to 19 s (1,024 k-points) on 4 vCPUs (Intel Xeon), summing to 61 s.", "r²SCAN relaxation (7 atoms, 324 k-points, 6 steps): 18 s on 4 vCPUs (Intel Xeon).", "r²SCAN relaxation (7 atoms, 1,024 k-points, 5 steps): 11 s on 16 vCPUs (Intel Xeon).", "r²SCAN single point with band energies (7 atoms, 400 k-points, bands at 198 k-points): 25 s on 4 vCPUs (Intel Xeon).", "Together these used 11 vCPU-minutes."]}}